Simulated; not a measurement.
{"material": "amorphous Sn₇₉W₁₃Ga₈ oxide", "nominal_atomic_percent": {"Ga": 2.59, "O": 67.64, "Sn": 25.57, "W": 4.21}, "how_its_cells_were_made": "The learned potential PET-MAD-S 1.6 cooled 6 melts of about 100 atoms (starting temperature 3200 to 3700 K) at 70 to 81 K/ps, with its pressure corrected to DFT's, to 45% of their starting temperature, and then to 300 K in a few ps. VASP, in r²SCAN+rVV10 without spin, then relaxed each glass's atoms and volume at 0 K. Springs kept the hot anions from pairing. So fast a quench leaves more disorder than a real glass has, and the composition may really crystallise or unmix.", "cell": "Number 2 of 6. One cell's values scatter about the glass's.", "atoms_in_the_cell": {"Ga": 4, "O": 68, "Sn": 25, "W": 4}, "structure": {"method": "A learned potential's quench, last relaxed in r²SCAN+rVV10 by our DFT code.", "cubic_cell_side_angstrom": 10.977, "positions_angstrom": {"Ga": [[7.41, 0.56, 10.08], [9.46, 4.94, 6.1], [6.43, 10.94, 2.09], [9.7, 6.56, 0.72]], "O": [[0.07, 5.97, 6.95], [0.07, 8.75, 5.36], [2.86, 7.76, 5.57], [9.72, 10.39, 4.48], [5.87, 0.56, 6.94], [10.5, 0.71, 0.73], [3.12, 2.0, 7.6], [10.35, 0.8, 9.01], [1.86, 1.73, 10.21], [2.78, 9.86, 1.41], [1.74, 2.07, 4.69], [7.94, 5.08, 4.74], [2.08, 10.19, 4.33], [6.13, 4.24, 1.77], [1.4, 9.37, 7.89], [7.27, 5.52, 9.05], [2.29, 7.96, 10.46], [7.82, 1.77, 8.83], [10.12, 5.88, 9.81], [2.02, 1.4, 2.15], [10.2, 8.09, 8.16], [4.71, 8.11, 9.28], [4.55, 1.89, 9.83], [1.24, 3.67, 8.36], [9.0, 3.62, 7.48], [8.12, 1.6, 5.71], [6.03, 3.2, 6.95], [6.13, 6.69, 3.35], [8.35, 6.38, 6.71], [3.08, 6.95, 1.86], [8.28, 8.19, 4.51], [9.81, 4.17, 2.92], [3.13, 10.35, 9.63], [6.05, 10.47, 9.25], [5.29, 5.86, 6.04], [8.45, 5.24, 1.17], [10.86, 3.79, 5.56], [0.14, 1.16, 6.53], [3.94, 9.77, 7.35], [10.49, 6.65, 4.05], [9.2, 7.98, 1.95], [8.31, 9.97, 10.46], [7.17, 8.24, 8.43], [4.79, 3.2, 4.95], [1.97, 4.52, 3.09], [6.71, 0.05, 4.0], [0.55, 6.56, 1.19], [0.02, 9.15, 10.76], [4.24, 0.4, 4.83], [5.98, 8.62, 5.87], [8.34, 10.79, 2.15], [4.45, 9.19, 3.42], [8.74, 10.41, 7.42], [2.23, 6.96, 8.14], [0.56, 3.48, 0.95], [3.57, 3.64, 0.57], [2.15, 5.11, 10.23], [4.82, 1.08, 2.11], [7.29, 2.43, 3.39], [5.94, 9.33, 1.2], [2.73, 4.4, 6.09], [5.57, 6.93, 0.39], [4.26, 4.46, 8.28], [6.35, 3.63, 10.3], [8.13, 7.31, 10.62], [0.17, 9.31, 2.56], [6.81, 1.25, 0.65], [10.5, 1.59, 3.42]], "Sn": [[4.31, 0.52, 8.37], [8.69, 6.91, 8.63], [5.96, 1.58, 5.14], [3.06, 3.3, 9.47], [0.84, 5.6, 8.81], [4.0, 9.35, 5.4], [0.45, 3.44, 3.67], [10.6, 9.87, 8.83], [2.15, 5.15, 1.27], [3.34, 0.01, 2.95], [7.19, 3.63, 8.46], [6.5, 8.62, 10.33], [4.95, 7.72, 2.19], [1.48, 2.79, 6.55], [0.53, 0.31, 4.71], [8.6, 0.93, 3.83], [7.87, 4.28, 2.91], [9.26, 1.44, 7.39], [5.29, 2.59, 0.78], [1.53, 8.38, 1.3], [6.87, 9.81, 7.25], [1.16, 7.7, 6.57], [6.8, 5.42, 0.11], [6.92, 6.84, 5.19], [9.62, 9.81, 1.06]], "W": [[3.03, 8.65, 9.02], [0.96, 1.76, 0.75], [9.96, 8.28, 3.88], [4.5, 4.32, 6.43]]}}, "density": {"method": "The volume that VASP's r²SCAN+rVV10 gave after the learned potential's quench.", "known_error": "It was 4% from the measured density (root mean square) in 45 oxide glasses and dense films.", "g_per_cm3": 6.36}, "thermal_conductivity": {"method": "Calculated by the harmonic theory of Allen and Feldman, in r²SCAN+rVV10 without spin, by our plane-wave PAW DFT code. That relaxed the cell's atoms again at its volume, to 0.003 eV/Å, and found its force constants by perturbation theory, at 500 eV and Γ. They were interpolated to 4×4×4 wavevectors, with the long-ranged forces of the Born charges. A mode's diffusivity sums its couplings to the others by the heat flux, and we gave that sum's delta function a Gaussian's standard deviation of 1.1 meV, which is four spacings of the lower half of the modes. The modes have Bose–Einstein statistics, and the structure is frozen at every temperature. Anharmonicity, the long free paths of sound waves, any electrons' heat and a film's interfaces are left out.", "known_error": "It usually reads low, and it failed its check on films. For about 55 bulk oxide glasses at room temperature, it gave a median 0.8 of the measured value, and 0.65 to 1.1 for eight in ten. About a quarter of those were measured as diffusivities, which we multiplied by our own heat capacities. For 19 oxide and nitride films the median was 0.8 too, but that range was 0.5 to 1.6, and it predicted the changes between one laboratory's films no better than assuming none. In–Zn and In–Ga–Zn oxides read 0.45 to 0.75, and no oxide of Hf or Zr could be checked. Other temperatures are nearly unchecked, and the cold values can be much lower still, as Si₃N₄'s was at 100 K.", "cautions": ["Some of these results are doubtful; see the notes after them."], "at_300_k_w_per_m_k": 0.707, "along_x_y_and_z_at_300_k_w_per_m_k": [0.714, 0.689, 0.72], "by_temperature_w_per_m_k": {"100 K": 0.387, "150 K": 0.515, "200 K": 0.603, "250 K": 0.664, "300 K": 0.707, "400 K": 0.761, "500 K": 0.791, "600 K": 0.809}, "notes_on_the_results": {"cautions": ["In this cell, some interpolated modes away from Γ are imaginary, and are left out."]}}, "dielectric_response": {"method": "Perturbation theory in r²SCAN+rVV10 by our DFT code, on a shifted 2×2×2 mesh, with the ions' part from the harmonic modes at Γ. One soft mode can dominate that part in a cell.", "known_error": "These weren't themselves checked against measurements. In 356 oxide cells both constants were a median 2% above those of a method in VASP, whose static constant erred by about 25% against measured oxides. That one was 1.6 to 1.8 times too high for five of nine films with much La or Zr, and only 0.4 to 0.6 of the four highest measured constants, those of Nb₂O₅, SrTa₂O₆, LaLuO₃ and a bismuth borate.", "electronic_dielectric_constant": 4.1, "static_dielectric_constant": 13.1, "mean_born_charges_e": {"Ga": 3.2, "O": -2.03, "Sn": 4.17, "W": 5.24}}, "run_times": ["r²SCAN+rVV10 relaxation, perturbation theory with a field and Allen–Feldman sums in our DFT code (101 atoms): 855 s on 16 vCPUs (AMD EPYC)."]}